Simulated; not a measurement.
{"material": "Ni(001) on ZnO(11−20) (wurtzite structure)", "family": "metal films on oxides and halides", "design": {"metal": "Ni(001)", "substrate": "ZnO(11-20)"}, "interface": "Ni(001) on ZnO(11−20) (wurtzite structure)", "metal_structure": "fcc", "model": "A clean film on a clean face, at 0 K. It is strained to a common cell with at least six of its atoms to a layer, and never to a smaller one or a multiple of that, even where the two lattices match, so it usually meets the face at many different sites. The work of adhesion is the work to part them, or twice the metal's surface energy if that is less. The contact angle follows from it by the Young–Dupré equation.", "method": "r²SCAN+rVV10 with PAW at 450 eV, in the DFT code. The learned potential PET-MAD searched for the face's reconstruction and the film's placing, and DFT relaxed the lowest that it found, with the ceramic's lower half held and the film's outer layers rigid. There is no dipole correction. Each material's crystal and surface energy, and an insulator's band edges, were calculated once beforehand, and aren't among this design's timed runs.", "check_against_measurements": {"summary": "The work of adhesion was compared with published wetting, mostly read at second hand (Harding 1970, Ogino 1973, Li 1992, Gladkikh 2015, and others). Nearly all is of liquid drops, whose works were divided by 0.78, the median ratio of the liquids' measured tensions to the calculated surface energies. On 46 pairs, changes were 0.73 J/m² off, against 0.84 for predicting none, but changes of substrate alone were no better than predicting none, and Fe, Co and Ni on silica came out about 1 J/m² too low. So the least change is supported only for a change of metal. A single contact angle, fitted to all pairs, does better, at 0.60. Pairs that reacted in the laboratory were left out, though some are allowed here, such as Ti on MgO. The angle was not scored, and the height and the barrier are unchecked. Three pairs that were found later, on Y₂O₃ and BaTiO₃, were missed by 0.4 to 0.6 J/m², and leave those figures nearly as they are. Only 16 of the listed crystals were compared, so the rest are unchecked, as are films of Sb, Bi and compounds.", "properties": {"work of adhesion": {"bar": "missed, with an error in a change of 0.73 J/m² where at most 0.45 was allowed, and 73% of signs right where 80% were needed", "least_change_taken_as_resolved": "0.8 J/m²"}}, "failed": {"a work of adhesion's change between two substrates": "an error in a change of 0.68 J/m², against a bar of 0.45 and 0.60 for predicting no change"}}, "warnings": ["A barrier below about 1 eV may be no barrier at all, since r²SCAN's Fermi level stops near its own conduction edge, which lies up to 0.8 eV below HSE06's.", "The pair was screened for reactions by a potential with no spin, which can miss this metal's."], "work_of_adhesion_J_per_m2": 2.05, "work_to_part_J_per_m2": 2.05, "work_to_part_before_sides_relax_J_per_m2": 2.71, "work_to_part_by_PET_MAD_J_per_m2": 1.62, "given_back_as_sides_relax_J_per_m2": {"film": 0.2, "ceramic": 0.46}, "contact_angle_degrees": 107, "metal_surface_energy_J_per_m2": 2.91, "ceramic_surface_energy_mean_of_both_faces_J_per_m2": 1.36, "first_layer_above_highest_ceramic_atom_angstrom": 1.77, "first_layer_to_nearest_ceramic_atom": {"Ni–Zn": {"least_angstrom": 2.34, "mean_angstrom": 2.52, "film_atoms": 14, "film_atoms_near_the_least": 12, "near_means_within_angstrom": 0.35}, "Ni–O": {"least_angstrom": 1.96, "mean_angstrom": 2.47, "film_atoms": 14, "film_atoms_near_the_least": 8, "near_means_within_angstrom": 0.35}}, "in_the_top_angstrom_of_a_cell_of_the_bare_face": "2 O and 2 Zn", "area_angstrom2": 87.1, "film_principal_strains": [0.0598, -0.0233], "angle_as_laid_between_film_shortest_in_plane_bond_and_face_shortest_repeat_degrees": 0.0, "k_mesh": [5, 2, 1], "electron_barrier_with_HSE06_edges_eV": 0.17, "ceramic_HSE06_gap_on_its_mesh_eV": 2.56, "barrier_range_over_the_middle_atoms_eV": 0.2, "barrier_definition": "The bulk's HSE06 conduction edge, lined up on the electrostatic potential at the slab's middle atoms, less the slab's r²SCAN+rVV10 Fermi level. The range is the span of those atoms' line-ups. That span is between single sites of a thin, relaxed slab, and isn't the mean's error. In 173 test designs the innermost atoms alone moved the mean by at most about 0.25 eV.", "bulk_HSE06_and_r2SCAN_edges_seconds_on_16_CPUs": 14, "structure_relaxed_by_PET_MAD": {"cell_angstrom": [[0.0, 5.195, 0.0], [-16.758, 0.0, 0.0], [0.0, 0.0, 26.101]], "elements": ["Zn", "Zn", "Zn", "Zn", "Zn", "Zn", "O", "O", "O", "O", "O", "O", "Zn", "Zn", "Zn", "Zn", "Zn", "Zn", "O", "O", "O", "O", "O", "O", "Zn", "Zn", "Zn", "Zn", "Zn", "Zn", "O", "O", "O", "O", "O", "O", "Zn", "Zn", "Zn", "O", "O", "O", "Zn", "Zn", "Zn", "O", "O", "O", "Zn", "Zn", "Zn", "O", "O", "O", "Zn", "Zn", "Zn", "O", "O", "O", "Zn", "Zn", "Zn", "Zn", "Zn", "Zn", "O", "O", "O", "O", "O", "O", "Ni", "Ni", "Ni", "Ni", "Ni", "Ni", "Ni", "Ni", "Ni", "Ni", "Ni", "Ni", "Ni", "Ni", "Ni", "Ni", "Ni", "Ni", "Ni", "Ni", "Ni", "Ni", "Ni", "Ni", "Ni", "Ni", "Ni", "Ni", "Ni", "Ni", "Ni", "Ni", "Ni", "Ni", "Ni", "Ni", "Ni", "Ni", "Ni", "Ni", "Ni", "Ni", "Ni", "Ni", "Ni", "Ni", "Ni", "Ni", "Ni", "Ni", "Ni", "Ni", "Ni", "Ni", "Ni", "Ni"], "positions_angstrom": [[-3.511, 5.082, 5.737], [-9.097, 5.082, 5.737], [-14.683, 5.082, 5.737], [-2.074, 2.484, 5.732], [-7.66, 2.484, 5.732], [-13.246, 2.484, 5.732], [-3.763, 3.254, 5.5], [-9.349, 3.254, 5.5], [-14.935, 3.254, 5.5], [-1.825, 0.658, 5.5], [-7.411, 0.658, 5.5], [-12.997, 0.658, 5.5], [-0.907, 0.022, 7.08], [-6.493, 0.022, 7.08], [-12.079, 0.022, 7.08], [-4.68, 2.621, 7.082], [-10.267, 2.621, 7.082], [-15.853, 2.621, 7.082], [-0.948, 3.245, 7.118], [-6.534, 3.245, 7.118], [-12.12, 3.245, 7.118], [-4.639, 0.648, 7.119], [-10.225, 0.648, 7.119], [-15.811, 0.648, 7.119], [-3.724, 5.194, 8.748], [-9.31, 5.194, 8.748], [-14.896, 5.194, 8.748], [-1.862, 2.596, 8.748], [-7.448, 2.596, 8.748], [-13.034, 2.596, 8.748], [-3.724, 3.222, 8.748], [-9.31, 3.222, 8.748], [-14.896, 3.222, 8.748], [-1.862, 0.624, 8.748], [-7.448, 0.624, 8.748], [-13.034, 0.624, 8.748], [-0.943, 5.189, 10.346], [-6.512, 5.186, 10.341], [-12.091, 5.18, 10.33], [-0.946, 3.215, 10.375], [-6.525, 3.209, 10.408], [-12.091, 3.206, 10.372], [-4.66, 2.589, 10.34], [-10.23, 2.59, 10.346], [-15.84, 2.582, 10.33], [-4.648, 0.612, 10.41], [-10.226, 0.617, 10.375], [-15.84, 0.609, 10.373], [-3.768, 0.006, 12.053], [-9.291, -0.001, 11.973], [-14.895, -0.031, 11.97], [-3.76, 3.228, 11.992], [-9.263, 3.227, 11.96], [-14.885, 3.202, 11.944], [-1.884, 2.6, 11.973], [-7.404, 2.599, 12.05], [-13.036, 2.566, 11.97], [-1.909, 0.633, 11.96], [-7.414, 0.626, 11.994], [-13.046, 0.604, 11.944], [-1.005, 5.223, 13.55], [-6.742, 5.205, 13.673], [-12.138, 5.173, 13.529], [-4.455, 2.619, 13.664], [-10.164, 2.623, 13.552], [-15.794, 2.579, 13.53], [-0.886, 3.254, 13.514], [-6.638, 3.233, 13.807], [-12.11, 3.205, 13.571], [-4.512, 0.642, 13.821], [-10.29, 0.654, 13.515], [-15.821, 0.61, 13.571], [-15.173, 0.802, 15.373], [-12.797, 0.852, 15.629], [-10.348, 0.809, 15.426], [-7.98, 0.825, 15.579], [-5.56, 0.859, 15.521], [-3.163, 0.749, 15.321], [-17.576, 0.88, 15.709], [-15.131, 3.449, 15.63], [-12.756, 3.397, 15.371], [-10.351, 3.482, 15.708], [-8.004, 3.331, 15.319], [-5.61, 3.462, 15.528], [-3.193, 3.422, 15.576], [-17.582, 3.403, 15.424], [-16.352, 2.166, 17.203], [-13.973, 2.144, 17.182], [-11.568, 2.134, 17.19], [-9.162, 2.139, 17.186], [-6.781, 2.134, 17.181], [-4.387, 2.136, 17.181], [-2.026, 2.148, 17.196], [-16.363, -0.465, 17.191], [-13.959, -0.453, 17.182], [-11.58, -0.432, 17.203], [-9.148, -0.447, 17.198], [-6.788, -0.461, 17.182], [-4.392, -0.462, 17.181], [-2.012, -0.461, 17.186], [-15.164, 0.85, 18.868], [-12.77, 0.85, 18.868], [-10.376, 0.85, 18.868], [-7.982, 0.85, 18.868], [-5.588, 0.85, 18.868], [-3.194, 0.85, 18.868], [-17.558, 0.85, 18.868], [-15.164, 3.448, 18.868], [-12.77, 3.448, 18.868], [-10.376, 3.448, 18.868], [-7.982, 3.448, 18.868], [-5.588, 3.448, 18.868], [-3.194, 3.448, 18.868], [-17.558, 3.448, 18.868], [-16.361, 2.149, 20.601], [-13.967, 2.149, 20.601], [-11.573, 2.149, 20.601], [-9.179, 2.149, 20.601], [-6.785, 2.149, 20.601], [-4.391, 2.149, 20.601], [-1.996, 2.149, 20.601], [-16.361, -0.449, 20.601], [-13.967, -0.449, 20.601], [-11.573, -0.449, 20.601], [-9.179, -0.449, 20.601], [-6.785, -0.449, 20.601], [-4.391, -0.449, 20.601], [-1.996, -0.449, 20.601]]}, "structure_relaxed_by_DFT": {"cell_angstrom": [[0.0, 5.195, 0.0], [-16.758, 0.0, 0.0], [0.0, 0.0, 26.101]], "elements": ["Zn", "Zn", "Zn", "Zn", "Zn", "Zn", "O", "O", "O", "O", "O", "O", "Zn", "Zn", "Zn", "Zn", "Zn", "Zn", "O", "O", "O", "O", "O", "O", "Zn", "Zn", "Zn", "Zn", "Zn", "Zn", "O", "O", "O", "O", "O", "O", "Zn", "Zn", "Zn", "O", "O", "O", "Zn", "Zn", "Zn", "O", "O", "O", "Zn", "Zn", "Zn", "O", "O", "O", "Zn", "Zn", "Zn", "O", "O", "O", "Zn", "Zn", "Zn", "Zn", "Zn", "Zn", "O", "O", "O", "O", "O", "O", "Ni", "Ni", "Ni", "Ni", "Ni", "Ni", "Ni", "Ni", "Ni", "Ni", "Ni", "Ni", "Ni", "Ni", "Ni", "Ni", "Ni", "Ni", "Ni", "Ni", "Ni", "Ni", "Ni", "Ni", "Ni", "Ni", "Ni", "Ni", "Ni", "Ni", "Ni", "Ni", "Ni", "Ni", "Ni", "Ni", "Ni", "Ni", "Ni", "Ni", "Ni", "Ni", "Ni", "Ni", "Ni", "Ni", "Ni", "Ni", "Ni", "Ni", "Ni", "Ni", "Ni", "Ni", "Ni", "Ni"], "positions_angstrom": [[-3.511, 5.082, 5.737], [-9.097, 5.082, 5.737], [-14.683, 5.082, 5.737], [-2.074, 2.484, 5.732], [-7.66, 2.484, 5.732], [-13.246, 2.484, 5.732], [-3.763, 3.254, 5.5], [-9.349, 3.254, 5.5], [-14.935, 3.254, 5.5], [-1.825, 0.658, 5.5], [-7.411, 0.658, 5.5], [-12.997, 0.658, 5.5], [-0.907, 0.022, 7.08], [-6.493, 0.022, 7.08], [-12.079, 0.022, 7.08], [-4.68, 2.621, 7.082], [-10.267, 2.621, 7.082], [-15.853, 2.621, 7.082], [-0.948, 3.245, 7.118], [-6.534, 3.245, 7.118], [-12.12, 3.245, 7.118], [-4.639, 0.648, 7.119], [-10.225, 0.648, 7.119], [-15.811, 0.648, 7.119], [-3.724, 5.194, 8.748], [-9.31, 5.194, 8.748], [-14.896, 5.194, 8.748], [-1.862, 2.596, 8.748], [-7.448, 2.596, 8.748], [-13.034, 2.596, 8.748], [-3.724, 3.222, 8.748], [-9.31, 3.222, 8.748], [-14.896, 3.222, 8.748], [-1.862, 0.624, 8.748], [-7.448, 0.624, 8.748], [-13.034, 0.624, 8.748], [-0.94, 5.182, 10.351], [-6.512, 5.177, 10.337], [-12.096, 5.177, 10.344], [-0.94, 3.212, 10.357], [-6.519, 3.208, 10.379], [-12.092, 3.206, 10.361], [-4.661, 2.579, 10.337], [-10.232, 2.583, 10.351], [-15.834, 2.579, 10.344], [-4.654, 0.61, 10.379], [-10.232, 0.614, 10.358], [-15.839, 0.608, 10.361], [-3.801, 0.004, 12.049], [-9.276, -0.004, 11.966], [-14.914, -0.023, 11.997], [-3.766, 3.23, 11.966], [-9.231, 3.23, 11.919], [-14.871, 3.208, 11.939], [-1.897, 2.595, 11.964], [-7.37, 2.6, 12.049], [-13.017, 2.574, 11.996], [-1.943, 0.633, 11.918], [-7.405, 0.632, 11.968], [-13.062, 0.61, 11.938], [-1.074, 5.228, 13.531], [-6.667, 5.225, 13.635], [-12.121, 5.186, 13.512], [-4.497, 2.626, 13.634], [-10.097, 2.628, 13.533], [-15.815, 2.589, 13.512], [-0.888, 3.276, 13.462], [-6.561, 3.256, 13.738], [-12.032, 3.227, 13.542], [-4.604, 0.656, 13.742], [-10.288, 0.678, 13.462], [-15.903, 0.63, 13.541], [-15.164, 0.821, 15.359], [-12.795, 0.848, 15.643], [-10.36, 0.808, 15.415], [-7.975, 0.827, 15.575], [-5.573, 0.864, 15.552], [-3.162, 0.782, 15.313], [-17.574, 0.875, 15.696], [-15.134, 3.445, 15.642], [-12.766, 3.42, 15.361], [-10.355, 3.471, 15.697], [-8.008, 3.385, 15.32], [-5.596, 3.462, 15.549], [-3.194, 3.423, 15.576], [-17.568, 3.408, 15.414], [-16.352, 2.168, 17.21], [-13.97, 2.151, 17.198], [-11.569, 2.138, 17.199], [-9.164, 2.137, 17.191], [-6.789, 2.141, 17.192], [-4.379, 2.148, 17.197], [-2.017, 2.152, 17.207], [-16.36, -0.46, 17.199], [-13.958, -0.447, 17.198], [-11.576, -0.43, 17.21], [-9.152, -0.446, 17.207], [-6.79, -0.449, 17.198], [-4.381, -0.457, 17.191], [-2.006, -0.459, 17.191], [-15.161, 0.852, 18.911], [-12.767, 0.852, 18.911], [-10.373, 0.852, 18.911], [-7.979, 0.852, 18.911], [-5.585, 0.852, 18.911], [-3.191, 0.852, 18.911], [-17.555, 0.852, 18.911], [-15.161, 3.45, 18.911], [-12.767, 3.45, 18.911], [-10.373, 3.45, 18.911], [-7.979, 3.45, 18.911], [-5.585, 3.45, 18.911], [-3.191, 3.45, 18.911], [-17.555, 3.45, 18.911], [-16.358, 2.151, 20.644], [-13.964, 2.151, 20.644], [-11.57, 2.151, 20.644], [-9.176, 2.151, 20.644], [-6.782, 2.151, 20.644], [-4.388, 2.151, 20.644], [-1.994, 2.151, 20.644], [-16.358, -0.446, 20.644], [-13.964, -0.446, 20.644], [-11.57, -0.446, 20.644], [-9.176, -0.446, 20.644], [-6.782, -0.446, 20.644], [-4.388, -0.446, 20.644], [-1.994, -0.446, 20.644]]}, "run_times": ["search of a film's placings with PET-MAD (128 atoms): 108 s on 16 vCPUs (AMD EPYC).", "r²SCAN+rVV10 relaxation of a slab (128 atoms): 307 s on 60 vCPUs (AMD EPYC).", "r²SCAN+rVV10 relaxation of a slab, 4 runs (56 to 72 atoms): 104 to 4,722 s each on 16 vCPUs (AMD EPYC, Intel Xeon).", "r²SCAN+rVV10 levels of a slab (128 atoms): 189 s on 60 vCPUs (AMD EPYC)."]}